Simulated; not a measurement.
{"formula": "CaLa3Al8", "space_group": "R3m", "property": "plasma frequency and Fermi velocity", "method": {"name": "r²SCAN", "program": "The DFT code and BoltzTraP2 26.3.1", "known_error": "In our tests on 28 metals, its plasma frequencies missed the measured ones by 13% in the median and were mostly too high, most of all in the magnets Fe and FeSn, at 1.7 and 2.6 times the measured."}, "notes": ["BoltzTraP2 interpolated the bands from 663 irreducible k-points. The sums over the Fermi surface are at 300 K, without spin–orbit coupling. The plasma frequency is Drude's, unscreened. All electrons are taken to have one mean free path λ, which isn't calculated. Correlations that make electrons heavier are left out."], "values": {"plasma_frequency_eV": 3.1, "rms_fermi_velocity_1e5_m_per_s": 3.45, "resistivity_times_mean_free_path_1e-16_ohm_m2": 19.3, "lowest_plasma_frequency_eV": 2.99, "highest_plasma_frequency_eV": 3.15, "resistivity_times_mean_free_path_along_best_axis_1e-16_ohm_m2": 18.2, "resistivity_times_mean_free_path_along_worst_axis_1e-16_ohm_m2": 21.9}, "structure": {"cell": {"a": 5.721, "c": 28.073}, "sites": [["Ca", "3a", 0, 0, 0], ["La", "3a", 0, 0, 0.1241], ["La", "3a", 0, 0, 0.4994], ["La", "3a", 0, 0, 0.6253], ["Al", "3a", 0, 0, 0.3125], ["Al", "3a", 0, 0, 0.812], ["Al", "9b", 0.1666, 0.8334, 0.3953], ["Al", "9b", 0.1669, 0.8331, 0.896]], "relaxed_in": "r²SCAN", "starting_structure": "a calculated one from the Alexandria database"}, "ground_state": {"method": "r²SCAN", "program": "dft", "energy_above_hull_meV_per_atom": 4, "magnetic_order": "none"}, "notes_on_the_results": {"notes": ["The plasma frequency is 3.15 eV in the ab plane and 2.99 along c, with a root mean square of 3.10. On their own k-mesh, these sums have 0.68 states per eV and atom at the Fermi level.", "The resistivity times λ is 18.2 × 10⁻¹⁶ Ω m² in the ab plane and 21.9 along c, with a harmonic mean of 19.3."]}, "run_times": {"this_property": ["r²SCAN single point with band energies (12 atoms, 196 k-points, bands at 35 k-points): 23 s on 4 vCPUs (AMD EPYC).", "r²SCAN single point with band energies, 6 runs (12 atoms, 196 k-points): from 16 s (bands at 98 k-points) to 46 s (bands at 663 k-points) on 16 vCPUs (AMD EPYC), summing to 3.4 min.", "BoltzTraP2, band interpolation and Boltzmann transport, 4 runs (12 atoms, 7 bands): from 4 s (35 irreducible k-points) to 8 s (663 irreducible k-points) on 4 vCPUs (AMD EPYC), summing to 22 s.", "Together these used 57 vCPU-minutes."]}}